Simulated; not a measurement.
{"material": "amorphous Al₇₉Zr₂₁ oxide", "family": "amorphous high-κ oxides", "design": {"base": "Al", "second": "Zr", "second_percent": 21, "third": null, "third_percent": 0, "fourth": null, "fourth_percent": 0, "nitrogen": 0}, "nominal_atomic_percent": {"Al": 30.33, "O": 61.61, "Zr": 8.06}, "method": "One cell of this glass, which learned potentials quenched from the melt and DFT then relaxed. One cell's values scatter about the glass's. Springs kept the hot anions from pairing. So fast a quench leaves more disorder than a real glass has, and the composition may really crystallise or unmix. VASP then calculated the cells in r²SCAN+rVV10 at one k-point, without spin. A cell counts as relaxed if no force is over 0.15 eV/Å. A learned potential proposes how the ions follow a strain or a field, and directions in which it slides are pinned. That can leave one cell's modulus a fifth too high. The moduli are Voigt's averages, an upper bound. Neighbours are counted within 1.32 times the cation's usual distance to its three nearest anions, and their means are over the cations. The mean bond length averages each kind of bond's median. The formation energy is from the elements' crystals and molecules, whose runs had their own cutoff and k-meshes, with no correction. The electrons' responses are plain r²SCAN's. The spectrum is of independent electrons on a finer mesh, with the empty bands raised by HSE06's shift. Tauc's line is fitted where α is 30,000 to 200,000 per cm, and no gap is given where it ends well below the cells' lowest transitions. The index is at 633 nm, from ε∞ in a finite field, with that spectrum's dispersion.", "check_against_measurements": {"summary": "Against measurements on dense films and bulk glasses of oxides and oxynitrides, this method's mean error, and its root-mean-square error in a change, were: density 1% low and 5% (45 cases); Young's modulus 18% low and 21% (29 cases); index 1% high and 3% (34 cases); dielectric constant κ 3% low and 37% (76 cases); Tauc gap 13% low and 23% (31 cases, and 1 with no value). Over amorphous materials of all sorts, they were 1% high and 2% for 50 bond lengths, and 1% high and 13% for 53 coordination numbers. No formation energy or thermal conductivity was compared.", "properties": {"density": {"bar": "met", "least_change_taken_as_resolved": "12%"}, "Young's modulus": {"bar": "missed, with an error in a change of 21% (23% among films), against a bar of 11% and 64% for predicting no change", "least_change_taken_as_resolved": "26%"}, "refractive index": {"bar": "missed, with an error in a change of 4.1% among films, against a bar of 3.5% and 19% for predicting no change", "least_change_taken_as_resolved": "7%"}, "dielectric constant κ": {"bar": "missed, with an error in a change of 37% (45% among films), against a bar of 15% and 90% for predicting no change", "least_change_taken_as_resolved": "57%"}, "Tauc gap": {"bar": "missed, with an error in a change of 23%, against a bar of 9% and 39% for predicting no change", "least_change_taken_as_resolved": "26%"}, "mean bond length": {"bar": "missed, with an error in a change of 2.7% among films, against a bar of 2% and 22% for predicting no change", "least_change_taken_as_resolved": "4%"}, "mean coordination number": {"bar": "missed, with an error in a change of 13% (15% among films), against a bar of 10% and 69% for predicting no change", "least_change_taken_as_resolved": "17%"}}}, "atoms_in_the_cell": {"Al": 30, "O": 61, "Zr": 8}, "density_g_per_cm3": 3.834, "youngs_modulus_gpa": 125.196, "mean_coordination": 5.211, "mean_bond_length_angstrom": 1.913, "formation_energy_ev_per_atom": -3.311, "bulk_modulus_gpa": 76.425, "shear_modulus_gpa": 51.018, "failures": [], "structure_from_the_learned_potential": {"cubic_cell_side_angstrom": 10.303, "positions_angstrom": {"Al": [[3.61, 7.994, 3.754], [9.708, 3.252, 4.044], [0.647, 9.447, 9.227], [1.335, 5.688, 6.505], [8.032, 8.073, 0.294], [2.215, 6.524, 9.001], [3.327, 1.104, 8.09], [0.547, 7.579, 0.827], [6.481, 6.485, 2.78], [3.003, 3.934, 8.017], [5.824, 7.382, 5.729], [8.877, 2.868, 0.59], [9.107, 5.587, 2.091], [4.804, 6.51, 8.971], [1.185, 4.354, 1.137], [3.09, 0.461, 2.739], [10.19, 1.004, 6.63], [9.058, 6.094, 5.473], [8.098, 2.929, 7.989], [0.824, 2.273, 8.915], [3.195, 9.266, 9.903], [6.046, 9.241, 2.73], [0.496, 7.46, 4.047], [7.118, 6.093, 7.918], [7.988, 0.963, 2.918], [0.799, 0.38, 4.179], [3.66, 2.715, 0.51], [0.1, 0.261, 1.24], [6.326, 4.483, 0.478], [8.323, 9.39, 4.903]], "O": [[9.338, 10.179, 3.594], [6.241, 5.748, 9.56], [6.932, 8.78, 6.134], [7.998, 2.589, 3.69], [4.1, 0.241, 6.643], [1.293, 5.939, 0.373], [0.105, 3.513, 10.193], [9.762, 9.927, 8.038], [3.872, 1.441, 1.608], [8.997, 6.513, 0.525], [1.906, 8.499, 4.201], [0.659, 5.951, 4.883], [0.724, 9.919, 5.819], [5.848, 7.695, 3.87], [5.551, 5.297, 1.827], [3.667, 7.627, 9.646], [7.97, 4.251, 1.12], [8.161, 4.659, 8.346], [3.155, 6.526, 2.988], [2.233, 7.146, 7.173], [6.666, 0.412, 1.73], [4.249, 0.363, 9.551], [0.053, 7.006, 2.443], [2.751, 3.428, 3.892], [8.42, 0.433, 6.135], [5.371, 3.023, 0.101], [8.989, 4.299, 5.248], [6.512, 0.654, 8.004], [0.65, 7.607, 9.198], [7.012, 2.82, 6.617], [1.698, 1.638, 7.305], [2.288, 9.676, 8.383], [9.895, 6.218, 7.043], [10.269, 4.185, 2.488], [7.275, 6.025, 6.056], [2.867, 4.02, 1.346], [4.214, 9.33, 2.714], [9.612, 9.032, 0.618], [9.197, 7.829, 4.854], [9.726, 2.365, 7.76], [9.15, 1.485, 1.604], [8.138, 7.408, 8.67], [6.85, 10.231, 4.084], [7.935, 5.725, 3.39], [5.553, 6.949, 7.483], [6.907, 7.917, 1.703], [5.377, 5.131, 4.434], [2.53, 4.319, 6.334], [3.61, 5.287, 8.914], [0.641, 0.845, 9.957], [1.315, 0.497, 2.467], [7.795, 2.24, 9.627], [1.778, 9.003, 0.616], [2.583, 2.658, 9.372], [0.285, 1.98, 4.89], [7.133, 9.422, 9.818], [4.125, 2.636, 7.449], [4.122, 8.047, 5.453], [2.7, 0.681, 4.467], [5.221, 2.339, 4.875], [1.289, 4.972, 8.294]], "Zr": [[3.139, 2.435, 5.508], [6.182, 0.952, 10.112], [9.8, 5.763, 8.971], [2.553, 9.026, 6.307], [3.885, 4.782, 3.074], [6.086, 0.932, 6.028], [6.932, 3.96, 4.92], [7.873, 9.383, 7.88]]}}, "structure_relaxed_by_dft": {"cubic_cell_side_angstrom": 10.289, "positions_angstrom": {"Al": [[3.619, 7.978, 3.745], [9.701, 3.245, 4.037], [0.643, 9.434, 9.216], [1.334, 5.68, 6.502], [8.006, 8.05, 0.289], [2.217, 6.513, 9.0], [3.329, 1.102, 8.08], [0.537, 7.566, 0.825], [6.445, 6.466, 2.796], [3.008, 3.932, 8.007], [5.807, 7.365, 5.721], [8.871, 2.862, 0.592], [9.084, 5.578, 2.09], [4.807, 6.514, 8.976], [1.187, 4.352, 1.144], [3.088, 0.469, 2.743], [10.171, 0.999, 6.626], [9.052, 6.08, 5.465], [8.081, 2.924, 7.976], [0.825, 2.278, 8.902], [3.19, 9.265, 9.904], [6.038, 9.234, 2.719], [0.506, 7.445, 4.039], [7.112, 6.084, 7.909], [7.979, 0.96, 2.916], [0.795, 0.371, 4.174], [3.669, 2.714, 0.501], [0.101, 0.253, 1.238], [6.32, 4.478, 0.475], [8.311, 9.368, 4.897]], "O": [[9.325, 10.161, 3.591], [6.25, 5.76, 9.563], [6.929, 8.757, 6.12], [7.989, 2.585, 3.687], [4.104, 0.234, 6.638], [1.294, 5.932, 0.369], [0.106, 3.516, 10.18], [9.748, 9.922, 8.03], [3.874, 1.466, 1.632], [8.989, 6.505, 0.524], [1.91, 8.483, 4.198], [0.663, 5.939, 4.877], [0.718, 9.902, 5.811], [5.824, 7.705, 3.864], [5.538, 5.279, 1.825], [3.665, 7.628, 9.642], [7.959, 4.242, 1.123], [8.144, 4.648, 8.341], [3.147, 6.52, 2.965], [2.23, 7.136, 7.174], [6.675, 0.407, 1.722], [4.245, 0.374, 9.547], [0.051, 6.992, 2.44], [2.709, 3.416, 3.874], [8.408, 0.429, 6.126], [5.375, 3.02, 0.086], [8.977, 4.289, 5.24], [6.506, 0.659, 7.992], [0.645, 7.597, 9.18], [6.999, 2.818, 6.602], [1.696, 1.642, 7.292], [2.287, 9.67, 8.378], [9.885, 6.194, 7.034], [10.252, 4.178, 2.488], [7.267, 6.009, 6.049], [2.869, 4.018, 1.331], [4.204, 9.324, 2.7], [9.588, 9.021, 0.605], [9.189, 7.811, 4.845], [9.712, 2.366, 7.747], [9.149, 1.486, 1.61], [8.139, 7.394, 8.651], [6.84, 10.221, 4.079], [7.914, 5.714, 3.391], [5.548, 6.939, 7.476], [6.886, 7.894, 1.7], [5.376, 5.176, 4.415], [2.535, 4.321, 6.318], [3.622, 5.281, 8.908], [0.639, 0.85, 9.945], [1.316, 0.493, 2.465], [7.797, 2.232, 9.615], [1.763, 8.99, 0.615], [2.591, 2.644, 9.354], [0.285, 1.972, 4.886], [7.101, 9.386, 9.791], [4.129, 2.632, 7.43], [4.107, 8.024, 5.453], [2.697, 0.667, 4.47], [5.202, 2.364, 4.857], [1.299, 4.951, 8.286]], "Zr": [[3.113, 2.439, 5.499], [6.188, 0.947, 10.087], [9.789, 5.747, 8.965], [2.548, 9.018, 6.305], [3.867, 4.771, 3.073], [6.075, 0.95, 6.017], [6.921, 3.97, 4.905], [7.862, 9.366, 7.862]]}}, "run_times": ["melt and quench on the learned potential PET-MAD-S 1.6, 6 runs (99 atoms): 5,628 to 5,799 s each on 4 vCPUs (Intel Xeon).", "r²SCAN+rVV10 relaxation in VASP, 6 runs (99 atoms): 194 to 523 s each on 16 vCPUs (AMD EPYC, Intel Xeon).", "r²SCAN response to a field in VASP, 4 runs (99 atoms): 640 to 1,394 s each on 16 vCPUs (AMD EPYC, Intel Xeon).", "r²SCAN+rVV10 force constants in VASP, 4 runs (99 atoms): 351 to 1,020 s each on 16 vCPUs (AMD EPYC, Intel Xeon).", "r²SCAN+rVV10 elastic constants in VASP, 6 runs (99 atoms): 531 to 881 s each on 16 vCPUs (AMD EPYC, Intel Xeon).", "HSE06 levels in VASP, 4 runs (99 atoms): 142 to 702 s each on 16 vCPUs (AMD EPYC).", "r²SCAN optical spectrum in VASP, 4 runs (99 atoms): 348 to 599 s each on 16 vCPUs (AMD EPYC, Intel Xeon)."]}